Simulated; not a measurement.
{"formula": "BiIn3S4", "space_group": "Cc", "property": "relaxed structure and formation energy", "method": {"name": "r²SCAN+rVV10", "program": "our DFT code", "known_error": "On compounds with a large volume per atom in our tests, it missed measured formation enthalpies by 0.06 eV per atom and volumes by 1.7% on average. Its competing phases and elements may have used any of our builds. Put on one zero, their energies agreed within 0.13 meV per atom in nine of ten, but about one magnetic run in fifty ended in another state."}, "notes": ["A learned potential took the relaxation's first steps, and DFT finished it. No distortion of lower symmetry was looked for, except any that an order of spins or orbitals brings, so the crystal may be unstable against one.", "The values with spin–orbit coupling rest on a further run, with no atom moved. All the others leave it out. In our tests on six compounds, our DFT code and VASP differed by 0.01 eV per atom on average in the coupling's effect on the formation energy.", "The hull is built from a list of measured and predicted phases of these elements, in the same method. Most of those were relaxed by a learned potential and then loosely by DFT, which in a few left the potential's cell as it was.", "Without spin–orbit coupling, which lowers free atoms of Tl, Pb, Bi and Po, the cohesive energy is too high.", "A label such as In1 counts that element's sites, in the structure's order.", "The formation energy is relative to rhombohedral Bi, fcc In and orthorhombic S₈.", "Our list of phases has no other structure of this formula, so none was compared.", "With spin–orbit coupling a gap in r²SCAN+rVV10 is usually too narrow, so it needn't be nearer the real one than the gap without."], "caution": "Some of these results are doubtful; see the notes after them.", "structure": {"cell": {"a": 13.401, "b": 7.148, "c": 8.696, "beta": 102.54}, "sites": [["Bi", "4a", 0, 0.0901, 0], ["In", "4a", 0.0297, 0.3911, 0.7802], ["In", "4a", 0.278, 0.0822, 0.6333], ["In", "4a", 0.3022, 0.3843, 0.287], ["S", "4a", 0.1734, 0.3974, 0.6315], ["S", "4a", 0.1995, 0.0974, 0.3321], ["S", "4a", 0.3701, 0.2204, 0.0705], ["S", "4a", 0.453, 0.2276, 0.7365]], "relaxed_in": "r²SCAN+rVV10", "before_relaxation": {"source": "a calculated one from the Alexandria database", "space_group": "Cc", "cell": {"a": 13.601, "b": 7.209, "c": 8.852, "beta": 101.77}, "sites": [["Bi", "4a", 0, 0.085, 0], ["In", "4a", 0.0325, 0.3893, 0.7811], ["In", "4a", 0.2818, 0.0829, 0.6343], ["In", "4a", 0.3047, 0.3836, 0.2872], ["S", "4a", 0.1777, 0.3977, 0.6336], ["S", "4a", 0.2034, 0.096, 0.3349], ["S", "4a", 0.3754, 0.221, 0.0736], ["S", "4a", 0.4551, 0.2293, 0.7352]]}}, "values": {"formation_energy_eV_per_atom": -0.544, "energy_above_hull_meV_per_atom": 118, "cohesive_energy_eV_per_atom": 3.39, "band_gap_eV": 0.89, "gap_is_direct": true, "least_direct_gap_eV": 0.89, "density_g_per_cm3": 5.57, "volume_Å3_per_atom": 25.41, "magnetic_order": "none", "formation_energy_with_spin_orbit_eV_per_atom": -0.532, "band_gap_with_spin_orbit_eV": 0.76, "least_direct_gap_with_spin_orbit_eV": 0.78, "dimensions_of_bonding": 3, "is_polar": true, "nearest_neighbours_Å": {"In–S": 2.5, "Bi–S": 2.62}, "neighbours": {"Bi": "5 S (1 at 2.62 and 4 at 3.29 to 3.57 Å) and 2 In at 2.89 and 2.96 Å [1 more S at 4.00 Å]", "In1": "3 S (1 at 2.54, 1 at 2.61 and 1 at 2.62 Å) and 1 Bi at 2.96 Å [InS₃Bi, with angles of 87 to 131°]", "In2": "5 S at 2.54 to 2.65 Å [InS₅ trigonal bipyramid]", "In3": "3 S (1 at 2.50 and 2 at 2.55 Å) and 1 Bi at 2.89 Å [InS₃Bi, with angles of 92 to 138°]", "S1 and S2": "3 In at 2.50 to 2.65 Å", "S3": "3 In (1 at 2.55, 1 at 2.61 and 1 at 2.62 Å) and 1 Bi at 3.29 Å", "S4": "2 In at 2.54 and 2.61 Å and 2 Bi at 2.62 and 3.43 Å"}, "shortest_distances_of_other_pairs_Å": {"In–In": 3.58}, "lowest_mixture_of_other_formulas": [{"formula": "In2S3", "space_group": "I4_1/amd", "share_of_atoms": 0.625, "formation_energy_eV_per_atom": -0.772, "structure_is_from": "the Materials Project"}, {"formula": "BiInS", "space_group": "Pnma", "share_of_atoms": 0.375, "formation_energy_eV_per_atom": -0.477, "structure_is_by_analogy": true}], "energy_above_that_mixture_meV_per_atom": 118}, "notes_on_the_results": {"notes": ["Through its 5 S, Bi shares edges with 2 Bi and 1 In, and corners with 11 In. Through its 3 S, In1 shares an edge with 1 In, and corners with 3 Bi and 3 In (In–S–In 90 to 116°). Through its 5 S, In2 shares edges with 1 Bi and 2 In, and corners with 5 Bi and 5 In (In–S–In 94 to 122°). Through its 3 S, In3 shares an edge with 1 In, and corners with 3 Bi and 4 In (In–S–In 90 to 104°).", "No moments survive from a start with parallel spins.", "The band gap is direct, at Γ.", "Spin–orbit coupling changes the gap by at most a third, and on average narrows the direct gaps by under a third of the least one, so the bands are taken not to be inverted by it.", "Spin–orbit coupling narrows the gap in r²SCAN+rVV10 little, if at all. In our tests on such compounds of Pb, Bi or Po, that gap was typically 20 to 30% narrower than HSE06's, which may itself be too wide."]}, "run_times": {"relaxation_and_ground_state": ["The learned potential PET-MAD, first guess at the structure, which DFT may not use (16 atoms): 12 s on 4 vCPUs (AMD EPYC).", "Our DFT code, r²SCAN+rVV10 single point, 2 runs (16 atoms): 10 s (30 k-points, spin-polarised) and 12 s (120 k-points) on 16 vCPUs (AMD EPYC).", "Our DFT code, r²SCAN+rVV10 single point (16 atoms, 30 k-points): 15 s on 4 vCPUs (AMD EPYC).", "Our DFT code, r²SCAN+rVV10 relaxation (16 atoms, 48 k-points, 7 steps): 21 s on 16 vCPUs (AMD EPYC).", "Our DFT code, r²SCAN+rVV10 single point with band energies, 2 runs (16 atoms, 72 k-points): 9 s (bands at 22 k-points) and 20 s (bands at 105 k-points) on 16 vCPUs (AMD EPYC).", "Our DFT code, r²SCAN+rVV10+SOC single point with band energies, 2 runs (16 atoms, 30 k-points): 32 s (bands at 12 k-points) and 40 s (with a search for the band edges over many further k-points) on 16 vCPUs (AMD EPYC).", "Together these used 40 vCPU-minutes."]}}